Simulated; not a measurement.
{"formula": "BiF3", "space_group": "Cmcm", "property": "relaxed structure and formation energy", "method": {"name": "r²SCAN", "program": "dft", "known_error": "On oxides and halides in our tests, it missed measured formation enthalpies by 0.07 eV per atom and volumes by 1% on average. Its competing phases and elements may have used any of our builds. Put on one zero, their energies agreed within 0.13 meV per atom in nine of ten, but about one magnetic run in fifty ended in another state."}, "notes": ["The values with spin–orbit coupling rest on a further run, with no atom moved. All the others leave it out. In our tests on four compounds of Pb, formation energies lay 0.12 eV per atom below measured enthalpies on average without the coupling, and 0.03 below with it.", "The hull is built from a list of measured and predicted phases of these elements, in the same method. Most of those were relaxed by a learned potential and then loosely by DFT, which in a few left the potential's cell as it was.", "Without spin–orbit coupling, which lowers free atoms of Tl, Pb, Bi and Po, the cohesive energy is too high.", "A label such as F1 counts that element's sites, in the structure's order.", "The crystal's relaxation began in space group Ama2 with 8 atoms in the primitive cell, and ended within 0.03 Å of the higher symmetry of space group Cmcm.", "The formation energy is relative to rhombohedral Bi and F₂ molecules.", "Without spin–orbit coupling, the gap in r²SCAN of a compound of Pb, Bi or Po can be far wider than the real one, as it is in PbTe and Bi₂Te₃.", "With spin–orbit coupling a gap in r²SCAN is usually too narrow, so it needn't be nearer the real one than the gap without."], "structure": {"cell": {"a": 3.818, "b": 7.868, "c": 7.248}, "sites": [["Bi", "4c", 0, 0.2494, 0.25], ["F", "4c", 0, 0.968, 0.25], ["F", "8f", 0, 0.3358, 0.5732]], "relaxed_in": "r²SCAN", "before_relaxation": {"source": "a guess, made by putting other elements into another crystal's structure, and relaxing or resizing it with learned potentials", "space_group": "Ama2", "cell": {"a": 7.196, "b": 7.026, "c": 4.467}, "sites": [["Bi", "4b", 0.25, 0.1805, 0], ["F", "4b", 0.25, 0.4883, 0.0959], ["F", "8c", 0.0731, 0.3188, 0.641]]}}, "values": {"formation_energy_eV_per_atom": -2.602, "energy_above_hull_meV_per_atom": 10, "cohesive_energy_eV_per_atom": 3.83, "band_gap_eV": 5.49, "gap_is_direct": false, "least_direct_gap_eV": 5.54, "density_g_per_cm3": 8.11, "volume_Å3_per_atom": 13.61, "magnetic_order": "none", "formation_energy_with_spin_orbit_eV_per_atom": -2.447, "band_gap_with_spin_orbit_eV": 4.61, "least_direct_gap_with_spin_orbit_eV": 4.66, "dimensions_of_bonding": 3, "is_polar": false, "nearest_neighbours_Å": {"Bi–F": 2.21}, "neighbours": {"Bi": "9 F at 2.21 to 2.57 Å", "F1": "3 Bi (1 at 2.21 and 2 at 2.57 Å)", "F2": "3 Bi (2 at 2.40 and 1 at 2.44 Å)"}, "shortest_distances_of_other_pairs_Å": {"Bi–Bi": 3.82}, "lowest_mixture_of_other_formulas": [{"formula": "Bi2F7", "space_group": "P2_1/m", "share_of_atoms": 0.964, "formation_energy_eV_per_atom": -2.383, "structure_is_by_analogy": true}, {"formula": "Bi", "share_of_atoms": 0.036}], "energy_above_that_mixture_meV_per_atom": -304}, "measured": ["Measured on BiF3 (phase not stated): cohesive energy 3.47 eV per atom (heats of formation).", "Measured on BiF3 (phase not stated): density 8.25 g/cm³ (293 K).", "Measured on BiF3 (phase not stated): density 8.3 g/cm³.", "Measured on BiF3 (phase not stated): formation enthalpy -887 kJ/mol (298 K).", "Measured on BiF3 (phase not stated): formation enthalpy -211 kcal/mol (298 K).", "Measured on BiF3 (Fm-3m): volume 12.10 Å³/atom (295 K, diffraction)."], "notes_on_the_results": {"notes": ["DFT reaches this structure both by itself and after a learned potential has taken the relaxation's first steps. No distortion of lower symmetry was looked for, except any that an order of spins or orbitals brings, so the crystal may be unstable against one.", "Through its 9 F, Bi shares faces with 2 Bi, edges with 4 Bi, and corners with 4 Bi.", "The crystal lies 10 meV per atom above another structure of this formula, in space group Pnma. That structure has a formation energy of −2.612 eV per atom and 13.9 Å³ per atom, and is listed with 16 atoms in its primitive cell. On its own mesh of k-points, that structure's gap is 5.3 eV in r²SCAN.", "No moments survive from a start with parallel spins.", "The band gap is indirect, from a point near k = (0.52, 0, 0.48) to a point near k = (0, 1, 0.2). The least direct gap lies at a point near k = (0, 1, 0.27). Here k is in the reciprocal axes of the conventional cell."]}, "run_times": {"relaxation_and_ground_state": ["The learned potential PET-MAD, first guess at the structure, which DFT may not use (8 atoms): 14 s on 4 vCPUs (Intel Xeon).", "r²SCAN single point, 3 runs (8 atoms): from 12 s (108 k-points, spin-polarised) to 17 s (96 k-points, spin-polarised) on 4 vCPUs (Intel Xeon), summing to 41 s.", "r²SCAN relaxation, 4 runs (8 atoms): from 12 s (48 k-points, 8 steps) to 17 s (108 k-points, 5 steps) on 4 vCPUs (Intel Xeon), summing to 55 s.", "r²SCAN relaxation (8 atoms, 400 k-points, 2 steps): 5 s on 16 vCPUs (AMD EPYC).", "r²SCAN single point with band energies, 3 runs (8 atoms, 108 k-points): from 6 s (bands at 13 k-points) to 18 s (bands at 119 k-points) on 4 vCPUs (Intel Xeon), summing to 32 s.", "r²SCAN+SOC single point with band energies (8 atoms, 75 k-points, bands at 13 k-points): 33 s on 4 vCPUs (Intel Xeon).", "r²SCAN+SOC single point with band energies (8 atoms, 75 k-points, with a search for the band edges over many further k-points): 5 s on 16 vCPUs (AMD EPYC).", "Together these used 14 vCPU-minutes."]}}